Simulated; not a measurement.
{"material": "amorphous Si₀.₆Hf₀.₄O₂ on GaN", "family": "amorphous insulators on GaN and silicon carbide", "design": {"channel": "GaN", "host": "Si", "guest": "Hf", "share": 0.4, "nitrogen": 0}, "what": "one periodic stack of amorphous Si₀.₆Hf₀.₄O₂ and GaN(0001), with two interfaces", "formula": "Ga120Hf15H18N120O85Si23", "method": "Quenched from the melt with the learned potential PET-MAD, and partly relaxed in r²SCAN with the channel's inner planes held. The barriers use this stack's line-up, HSE06 edges for the channel, and dielectric-dependent PBE0 edges for the vibrating glass. The channel is two mirrored halves, whose backs are capped with hydrogen and face each other across a gap.", "check_against_measurements": {"summary": "Barriers for holes were compared with 18 photoemission values from three groups, mostly of simple oxides on GaN. A change of insulator within one group's values was 0.63 eV off, against 1.03 eV for predicting no change, but among the metal oxides alone it was hardly better than predicting no change. Barriers for electrons failed the same check (1.6 eV off, no better than no change), and oxynitrides, the interface's own dipole and the other properties are unchecked.", "properties": {"barrier for holes": {"bar": "missed, with an error in a change of 0.63 eV, where 0.5 was allowed and predicting no change gives 1.03", "least_change_taken_as_resolved": "0.65 eV"}}, "failed": {"barrier for electrons": "an error in a change of 1.63 eV, against a bar of 0.50 and 1.60 for predicting no change"}}, "known_limit": "Against 12 measured cases on GaN and SiC, ten of this method's conduction edges were within about 0.8 eV, as often high as low. MgO's was about 3 eV too low, and that of an oxide of Al and Ti 1.5 eV too high. So a change in the barrier for electrons between insulators was no better than predicting none.", "caveats": ["By our own rule, a cell is partly crystallised if its cations' strongest Bragg peak is over half a perfect crystal's. Glassy ones have 0.15 to 0.4 of it, and some lie between.", "The hybrid's gaps of these glasses can miss those of real films by about 2 eV either way. Silica's is 9.9 eV against a measured 8.9 (Afanas'ev and Stesmans, 2000), and MgO's barriers on GaN are 2.3 eV for holes and 0.1 for electrons, against a measured 1.2 and 2.8 (Supardan and colleagues, 2019)."], "against_photoemission": "This very pair wasn't compared. In the check's SiO₂ on GaN, the barrier for holes is within 0.1 eV of the median of 2 series of measurements (whose values span 1.2 eV). This design may miss by another amount.", "quench_ps": 13.8, "partly_crystallised": false, "strongest_bragg_peak_of_the_cations": 0.247, "barriers_ev": {"electrons": 3.237, "holes": 1.59}, "r2scan_gap_at_one_k_point_ev": 2.083, "largest_force_left_ev_angstrom": 0.102, "structure_from_learned_potential": {"lattice_angstrom": [[9.567, 5.524, 0.0], [-9.567, 5.524, 0.0], [0.0, 0.0, 47.021]], "sites_fractional": [["Ga", 0.0006, 0.5014, 0.5972], ["Ga", 0.1639, 0.8253, 0.5974], ["Ga", 0.9929, 0.9939, 0.5983], ["Ga", 0.165, 0.3282, 0.5967], ["Ga", 0.3311, 0.6637, 0.5979], ["Ga", 0.3296, 0.158, 0.5964], ["Ga", 0.4946, 0.4966, 0.5964], ["Ga", 0.6649, 0.8331, 0.5958], ["Ga", 0.5012, 0.005, 0.5977], ["Ga", 0.6677, 0.3304, 0.5905], ["Ga", 0.8203, 0.6557, 0.5981], ["Ga", 0.834, 0.1623, 0.596], ["N", 0.1672, 0.6629, 0.5823], ["N", 0.3298, 0.9949, 0.5835], ["N", 0.1641, 0.1586, 0.5834], ["N", 0.3309, 0.496, 0.5829], ["N", 0.4963, 0.8353, 0.5844], ["N", 0.4972, 0.3285, 0.5839], ["N", 0.6586, 0.6621, 0.5827], ["N", 0.8327, 0.9968, 0.581], ["N", 0.6689, 0.1653, 0.5816], ["N", 0.8321, 0.4976, 0.5821], ["N", 0.9926, 0.8238, 0.5854], ["N", 0.0008, 0.3335, 0.5841], ["Ga", 0.1673, 0.6663, 0.5416], ["Ga", 0.3327, 0.9988, 0.5418], ["Ga", 0.1655, 0.1649, 0.5418], ["Ga", 0.3328, 0.4999, 0.5416], ["Ga", 0.4992, 0.8334, 0.5423], ["Ga", 0.4985, 0.3329, 0.541], ["Ga", 0.666, 0.6665, 0.5415], ["Ga", 0.8338, 0.9995, 0.541], ["Ga", 0.6672, 0.1649, 0.5405], ["Ga", 0.835, 0.5015, 0.5408], ["Ga", 0.999, 0.8324, 0.5428], ["Ga", 0.0003, 0.3337, 0.5421], ["N", 0.0, 0.5, 0.5279], ["N", 0.1667, 0.8333, 0.5279], ["N", 0.0, 0.0, 0.5279], ["N", 0.1667, 0.3333, 0.5279], ["N", 0.3333, 0.6667, 0.5279], ["N", 0.3333, 0.1667, 0.5279], ["N", 0.5, 0.5, 0.5279], ["N", 0.6667, 0.8333, 0.5279], ["N", 0.5, 0.0, 0.5279], ["N", 0.6667, 0.3333, 0.5279], ["N", 0.8333, 0.6667, 0.5279], ["N", 0.8333, 0.1667, 0.5279], ["Ga", 0.0, 0.5, 0.4862], ["Ga", 0.1667, 0.8333, 0.4862], ["Ga", 0.0, 0.0, 0.4862], ["Ga", 0.1667, 0.3333, 0.4862], ["Ga", 0.3333, 0.6667, 0.4862], ["Ga", 0.3333, 0.1667, 0.4862], ["Ga", 0.5, 0.5, 0.4862], ["Ga", 0.6667, 0.8333, 0.4862], ["Ga", 0.5, 0.0, 0.4862], ["Ga", 0.6667, 0.3333, 0.4862], ["Ga", 0.8333, 0.6667, 0.4862], ["Ga", 0.8333, 0.1667, 0.4862], ["N", 0.1667, 0.6667, 0.4726], ["N", 0.3333, 1.0, 0.4726], ["N", 0.1667, 0.1667, 0.4726], ["N", 0.3333, 0.5, 0.4726], ["N", 0.5, 0.8333, 0.4726], ["N", 0.5, 0.3333, 0.4726], ["N", 0.6667, 0.6667, 0.4726], ["N", 0.8333, 1.0, 0.4726], ["N", 0.6667, 0.1667, 0.4726], ["N", 0.8333, 0.5, 0.4726], ["N", 0.0, 0.8333, 0.4726], ["N", 1.0, 0.3333, 0.4726], ["Ga", 0.1667, 0.6667, 0.431], ["Ga", 0.3333, 1.0, 0.431], ["Ga", 0.1667, 0.1667, 0.431], ["Ga", 0.3333, 0.5, 0.431], ["Ga", 0.5, 0.8333, 0.431], ["Ga", 0.5, 0.3333, 0.431], ["Ga", 0.6667, 0.6667, 0.431], ["Ga", 0.8333, 1.0, 0.431], ["Ga", 0.6667, 0.1667, 0.431], ["Ga", 0.8333, 0.5, 0.431], ["Ga", 0.0, 0.8333, 0.431], ["Ga", 1.0, 0.3333, 0.431], ["N", 0.0, 0.5, 0.4174], ["N", 0.1667, 0.8333, 0.4174], ["N", 0.0, 0.0, 0.4174], ["N", 0.1667, 0.3333, 0.4174], ["N", 0.3333, 0.6667, 0.4174], ["N", 0.3333, 0.1667, 0.4174], ["N", 0.5, 0.5, 0.4174], ["N", 0.6667, 0.8333, 0.4174], ["N", 0.5, 0.0, 0.4174], ["N", 0.6667, 0.3333, 0.4174], ["N", 0.8333, 0.6667, 0.4174], ["N", 0.8333, 0.1667, 0.4174], ["Ga", 0.0, 0.5, 0.3758], ["Ga", 0.1667, 0.8333, 0.3758], ["Ga", 0.0, 0.0, 0.3758], ["Ga", 0.1667, 0.3333, 0.3758], ["Ga", 0.3333, 0.6667, 0.3758], ["Ga", 0.3333, 0.1667, 0.3758], ["Ga", 0.5, 0.5, 0.3758], ["Ga", 0.6667, 0.8333, 0.3758], ["Ga", 0.5, 0.0, 0.3758], ["Ga", 0.6667, 0.3333, 0.3758], ["Ga", 0.8333, 0.6667, 0.3758], ["Ga", 0.8333, 0.1667, 0.3758], ["N", 0.1667, 0.6667, 0.3622], ["N", 0.3333, 1.0, 0.3622], ["N", 0.1667, 0.1667, 0.3622], ["N", 0.3333, 0.5, 0.3622], ["N", 0.5, 0.8333, 0.3622], ["N", 0.5, 0.3333, 0.3622], ["N", 0.6667, 0.6667, 0.3622], ["N", 0.8333, 1.0, 0.3622], ["N", 0.6667, 0.1667, 0.3622], ["N", 0.8333, 0.5, 0.3622], ["N", 0.0, 0.8333, 0.3622], ["N", 1.0, 0.3333, 0.3622], ["H", 0.3333, 1.0, 0.3405], ["H", 0.1667, 0.1667, 0.3405], ["H", 0.3333, 0.5, 0.3405], ["H", 0.5, 0.8333, 0.3405], ["H", 0.6667, 0.6667, 0.3405], ["H", 0.6667, 0.1667, 0.3405], ["H", 0.8333, 0.5, 0.3405], ["H", 0.0, 0.8333, 0.3405], ["H", 1.0, 0.3333, 0.3405], ["Ga", 0.9977, 0.502, 0.0002], ["Ga", 0.1668, 0.8327, 0.9971], ["Ga", 0.0015, 0.9983, 0.0044], ["Ga", 0.1642, 0.3343, 0.0002], ["Ga", 0.3364, 0.6658, 0.998], ["Ga", 0.3333, 0.1655, 0.9991], ["Ga", 0.4946, 0.4977, 0.9985], ["Ga", 0.6607, 0.8334, 0.0052], ["Ga", 0.5119, 0.0023, 0.0], ["Ga", 0.6654, 0.3351, 0.0008], ["Ga", 0.831, 0.6661, 0.0029], ["Ga", 0.8326, 0.1678, 0.0003], ["N", 0.1702, 0.6684, 0.012], ["N", 0.3385, 0.9979, 0.0113], ["N", 0.1665, 0.1681, 0.014], ["N", 0.3311, 0.4984, 0.0134], ["N", 0.4965, 0.8324, 0.0153], ["N", 0.4955, 0.3329, 0.0136], ["N", 0.6615, 0.666, 0.0139], ["N", 0.8315, 0.0007, 0.0136], ["N", 0.6707, 0.1716, 0.0144], ["N", 0.8308, 0.5009, 0.0149], ["N", 0.0023, 0.8307, 0.015], ["N", 0.9959, 0.3332, 0.0135], ["Ga", 0.1679, 0.6676, 0.0541], ["Ga", 0.3337, 0.9993, 0.0541], ["Ga", 0.1683, 0.1684, 0.0555], ["Ga", 0.3335, 0.5003, 0.0548], ["Ga", 0.4978, 0.8328, 0.0562], ["Ga", 0.4991, 0.3333, 0.0549], ["Ga", 0.6653, 0.6651, 0.0559], ["Ga", 0.8333, 0.0011, 0.0562], ["Ga", 0.6671, 0.1676, 0.0556], ["Ga", 0.8331, 0.4994, 0.0558], ["Ga", 0.0013, 0.8322, 0.056], ["Ga", 0.9996, 0.3337, 0.0552], ["N", 0.0, 0.5, 0.0688], ["N", 0.1667, 0.8333, 0.0688], ["N", 0.0, 0.0, 0.0688], ["N", 0.1667, 0.3333, 0.0688], ["N", 0.3333, 0.6667, 0.0688], ["N", 0.3333, 0.1667, 0.0688], ["N", 0.5, 0.5, 0.0688], ["N", 0.6667, 0.8333, 0.0688], ["N", 0.5, 0.0, 0.0688], ["N", 0.6667, 0.3333, 0.0688], ["N", 0.8333, 0.6667, 0.0688], ["N", 0.8333, 0.1667, 0.0688], ["Ga", 0.0, 0.5, 0.1105], ["Ga", 0.1667, 0.8333, 0.1105], ["Ga", 0.0, 0.0, 0.1105], ["Ga", 0.1667, 0.3333, 0.1105], ["Ga", 0.3333, 0.6667, 0.1105], ["Ga", 0.3333, 0.1667, 0.1105], ["Ga", 0.5, 0.5, 0.1105], ["Ga", 0.6667, 0.8333, 0.1105], ["Ga", 0.5, 0.0, 0.1105], ["Ga", 0.6667, 0.3333, 0.1105], ["Ga", 0.8333, 0.6667, 0.1105], ["Ga", 0.8333, 0.1667, 0.1105], ["N", 0.1667, 0.6667, 0.1241], ["N", 0.3333, 1.0, 0.1241], ["N", 0.1667, 0.1667, 0.1241], ["N", 0.3333, 0.5, 0.1241], ["N", 0.5, 0.8333, 0.1241], ["N", 0.5, 0.3333, 0.1241], ["N", 0.6667, 0.6667, 0.1241], ["N", 0.8333, 1.0, 0.1241], ["N", 0.6667, 0.1667, 0.1241], ["N", 0.8333, 0.5, 0.1241], ["N", 0.0, 0.8333, 0.1241], ["N", 1.0, 0.3333, 0.1241], ["Ga", 0.1667, 0.6667, 0.1657], ["Ga", 0.3333, 1.0, 0.1657], ["Ga", 0.1667, 0.1667, 0.1657], ["Ga", 0.3333, 0.5, 0.1657], ["Ga", 0.5, 0.8333, 0.1657], ["Ga", 0.5, 0.3333, 0.1657], ["Ga", 0.6667, 0.6667, 0.1657], ["Ga", 0.8333, 1.0, 0.1657], ["Ga", 0.6667, 0.1667, 0.1657], ["Ga", 0.8333, 0.5, 0.1657], ["Ga", 0.0, 0.8333, 0.1657], ["Ga", 1.0, 0.3333, 0.1657], ["N", 0.0, 0.5, 0.1793], ["N", 0.1667, 0.8333, 0.1793], ["N", 0.0, 0.0, 0.1793], ["N", 0.1667, 0.3333, 0.1793], ["N", 0.3333, 0.6667, 0.1793], ["N", 0.3333, 0.1667, 0.1793], ["N", 0.5, 0.5, 0.1793], ["N", 0.6667, 0.8333, 0.1793], ["N", 0.5, 0.0, 0.1793], ["N", 0.6667, 0.3333, 0.1793], ["N", 0.8333, 0.6667, 0.1793], ["N", 0.8333, 0.1667, 0.1793], ["Ga", 0.0, 0.5, 0.2209], ["Ga", 0.1667, 0.8333, 0.2209], ["Ga", 0.0, 0.0, 0.2209], ["Ga", 0.1667, 0.3333, 0.2209], ["Ga", 0.3333, 0.6667, 0.2209], ["Ga", 0.3333, 0.1667, 0.2209], ["Ga", 0.5, 0.5, 0.2209], ["Ga", 0.6667, 0.8333, 0.2209], ["Ga", 0.5, 0.0, 0.2209], ["Ga", 0.6667, 0.3333, 0.2209], ["Ga", 0.8333, 0.6667, 0.2209], ["Ga", 0.8333, 0.1667, 0.2209], ["N", 0.1667, 0.6667, 0.2346], ["N", 0.3333, 1.0, 0.2346], ["N", 0.1667, 0.1667, 0.2346], ["N", 0.3333, 0.5, 0.2346], ["N", 0.5, 0.8333, 0.2346], ["N", 0.5, 0.3333, 0.2346], ["N", 0.6667, 0.6667, 0.2346], ["N", 0.8333, 1.0, 0.2346], ["N", 0.6667, 0.1667, 0.2346], ["N", 0.8333, 0.5, 0.2346], ["N", 0.0, 0.8333, 0.2346], ["N", 1.0, 0.3333, 0.2346], ["H", 0.3333, 1.0, 0.2562], ["H", 0.1667, 0.1667, 0.2562], ["H", 0.3333, 0.5, 0.2562], ["H", 0.5, 0.8333, 0.2562], ["H", 0.6667, 0.6667, 0.2562], ["H", 0.6667, 0.1667, 0.2562], ["H", 0.8333, 0.5, 0.2562], ["H", 0.0, 0.8333, 0.2562], ["H", 1.0, 0.3333, 0.2562], ["O", 0.487, 0.0508, 0.7583], ["O", 0.6571, 0.3617, 0.7495], ["Hf", 0.053, 0.2147, 0.8666], ["Hf", 0.0879, 0.7959, 0.7706], ["O", 0.3987, 0.688, 0.962], ["O", 0.8683, 0.8114, 0.7069], ["O", 0.4692, 0.2916, 0.9092], ["O", 0.2685, 0.2788, 0.8748], ["O", 0.3437, 0.5784, 0.6924], ["Hf", 0.9861, 0.6519, 0.9349], ["O", 0.101, 0.2175, 0.8283], ["O", 0.059, 0.7137, 0.8106], ["O", 0.1253, 0.1644, 0.7732], ["O", 0.6897, 0.6182, 0.7514], ["O", 0.9686, 0.759, 0.8694], ["Si", 0.0493, 0.9306, 0.8675], ["O", 0.9442, 0.8289, 0.9216], ["O", 0.8232, 0.1327, 0.6336], ["Si", 0.5547, 0.9427, 0.8926], ["O", 0.0301, 0.3437, 0.9102], ["Si", 0.7244, 0.021, 0.9437], ["O", 0.5983, 0.3373, 0.6602], ["Si", 0.56, 0.3754, 0.8226], ["O", 0.7319, 0.8714, 0.947], ["O", 0.6102, 0.5907, 0.9076], ["O", 0.9865, 0.5373, 0.6341], ["Si", 0.0782, 0.6727, 0.6537], ["O", 0.1061, 0.6266, 0.9078], ["O", 0.4311, 0.978, 0.9009], ["O", 0.0741, 0.7696, 0.7276], ["O", 0.5774, 0.9644, 0.8586], ["O", 0.1103, 0.5024, 0.8629], ["O", 0.8773, 0.1589, 0.9545], ["Si", 0.6155, 0.492, 0.6549], ["O", 0.9768, 0.4335, 0.806], ["Si", 0.7638, 0.5237, 0.7468], ["O", 0.3277, 0.626, 0.6354], ["Si", 0.2581, 0.2413, 0.7172], ["Si", 0.1381, 0.5059, 0.8969], ["O", 0.7081, 0.1441, 0.7189], ["Hf", 0.6351, 0.7136, 0.8185], ["O", 0.6288, 0.5311, 0.8099], ["Si", 0.4901, 0.1693, 0.6562], ["O", 0.984, 0.3133, 0.7104], ["O", 0.1122, 0.0948, 0.7204], ["O", 0.1439, 0.3513, 0.9622], ["Hf", 0.6094, 0.9629, 0.694], ["O", 0.3481, 0.1754, 0.6398], ["Hf", 0.7473, 0.5967, 0.8764], ["O", 0.5283, 0.0928, 0.6324], ["O", 0.4017, 0.282, 0.8127], ["O", 0.9787, 0.5243, 0.9629], ["Hf", 0.0757, 0.6678, 0.8486], ["O", 0.518, 0.7926, 0.9036], ["O", 0.6112, 0.5685, 0.6831], ["Hf", 0.6085, 0.4332, 0.9346], ["Hf", 0.1491, 0.0168, 0.936], ["Hf", 0.5382, 0.1895, 0.7293], ["O", 0.3827, 0.2236, 0.7297], ["Si", 0.3734, 0.9488, 0.7812], ["O", 0.1846, 0.9753, 0.8933], ["Si", 0.9494, 0.7225, 0.7055], ["O", 0.1107, 0.5238, 0.754], ["O", 0.8778, 0.221, 0.8585], ["O", 0.7191, 0.7311, 0.8545], ["O", 0.254, 0.9953, 0.7868], ["O", 0.6519, 0.3334, 0.9629], ["Hf", 0.4586, 0.6296, 0.9278], ["Si", 0.0398, 0.2563, 0.9379], ["Si", 0.3107, 0.3022, 0.6503], ["O", 0.8281, 0.5608, 0.7147], ["O", 0.2574, 0.8383, 0.8592], ["Si", 0.542, 0.8903, 0.8271], ["O", 0.9687, 0.0117, 0.8753], ["O", 0.8662, 0.2962, 0.7601], ["O", 0.5531, 0.4064, 0.8589], ["O", 0.6853, 0.8491, 0.6337], ["O", 0.46, 0.4449, 0.6381], ["Si", 0.8209, 0.9925, 0.6455], ["O", 0.6834, 0.9129, 0.811], ["O", 0.127, 0.9822, 0.8378], ["O", 0.1837, 0.8093, 0.6353], ["O", 0.1687, 0.6363, 0.6769], ["O", 0.5929, 0.8237, 0.7208], ["O", 0.8894, 0.0786, 0.7432], ["O", 0.2718, 0.7984, 0.7679], ["O", 0.8991, 0.5584, 0.7678], ["Si", 0.3256, 0.9801, 0.8771], ["O", 0.858, 0.5082, 0.8562], ["Si", 0.8664, 0.206, 0.7325], ["O", 0.2857, 0.5258, 0.9069], ["Hf", 0.837, 0.3408, 0.8359], ["O", 0.7322, 0.5744, 0.6318], ["O", 0.4656, 0.7173, 0.8298], ["Si", 0.9685, 0.4522, 0.7722], ["O", 0.1349, 0.8338, 0.9576], ["O", 0.9825, 0.9662, 0.9656], ["O", 0.4549, 0.9475, 0.8099], ["O", 0.4891, 0.1042, 0.6873], ["O", 0.2494, 0.3704, 0.731], ["Hf", 0.2044, 0.1386, 0.8082], ["Si", 0.3315, 0.6738, 0.6678], ["O", 0.504, 0.504, 0.9591], ["Si", 0.4118, 0.2783, 0.877], ["O", 0.2956, 0.1356, 0.9613], ["Hf", 0.6716, 0.702, 0.7151], ["O", 0.9809, 0.7115, 0.6725], ["O", 0.1857, 0.3025, 0.6345], ["O", 0.9813, 0.9022, 0.7642], ["O", 0.8014, 0.5285, 0.9139], ["O", 0.618, 0.0063, 0.9681], ["O", 0.6945, 0.0487, 0.9118], ["O", 0.0809, 0.1488, 0.9242], ["O", 0.6518, 0.2989, 0.8208], ["O", 0.401, 0.1352, 0.8633], ["Hf", 0.169, 0.4793, 0.7173], ["O", 0.7838, 0.9904, 0.6789], ["Si", 0.8567, 0.8325, 0.9484], ["Si", 0.0212, 0.0525, 0.7501], ["O", 0.2978, 0.283, 0.6835], ["O", 0.4441, 0.8365, 0.6717], ["O", 0.963, 0.992, 0.6365], ["O", 0.8131, 0.6825, 0.9634]]}, "structure_after_r2scan": {"lattice_angstrom": [[9.567, 5.524, 0.0], [-9.567, 5.524, 0.0], [0.0, 0.0, 47.021]], "sites_fractional": [["Ga", 0.0016, 0.5008, 0.5976], ["Ga", 0.1615, 0.8249, 0.5983], ["Ga", 0.994, 0.9951, 0.5981], ["Ga", 0.1668, 0.3291, 0.5971], ["Ga", 0.3332, 0.666, 0.5982], ["Ga", 0.3312, 0.16, 0.5972], ["Ga", 0.4964, 0.4992, 0.5965], ["Ga", 0.6661, 0.8349, 0.5959], ["Ga", 0.5025, 0.0057, 0.5977], ["Ga", 0.6684, 0.3313, 0.5917], ["Ga", 0.8227, 0.66, 0.5976], ["Ga", 0.8351, 0.1636, 0.5962], ["N", 0.168, 0.6644, 0.5829], ["N", 0.3293, 0.9951, 0.5843], ["N", 0.1661, 0.1601, 0.5837], ["N", 0.3321, 0.4981, 0.5833], ["N", 0.4975, 0.8366, 0.5842], ["N", 0.4982, 0.3303, 0.5841], ["N", 0.6595, 0.6637, 0.5826], ["N", 0.8337, 0.9984, 0.581], ["N", 0.6698, 0.1669, 0.5819], ["N", 0.833, 0.499, 0.5827], ["N", 0.9938, 0.8263, 0.5848], ["N", 0.0025, 0.3339, 0.5841], ["Ga", 0.1674, 0.6666, 0.542], ["Ga", 0.3323, 0.9987, 0.5422], ["Ga", 0.1658, 0.1651, 0.542], ["Ga", 0.3329, 0.5003, 0.5419], ["Ga", 0.4994, 0.8337, 0.5423], ["Ga", 0.4987, 0.3331, 0.5412], ["Ga", 0.666, 0.6668, 0.5415], ["Ga", 0.8338, 0.9997, 0.541], ["Ga", 0.6674, 0.1654, 0.5407], ["Ga", 0.8349, 0.5014, 0.5412], ["Ga", 0.9992, 0.8328, 0.5427], ["Ga", 0.0006, 0.3337, 0.5422], ["N", 0.0, 0.5, 0.5279], ["N", 0.1667, 0.8333, 0.5279], ["N", 0.0, 0.0, 0.5279], ["N", 0.1667, 0.3333, 0.5279], ["N", 0.3333, 0.6667, 0.5279], ["N", 0.3333, 0.1667, 0.5279], ["N", 0.5, 0.5, 0.5279], ["N", 0.6667, 0.8333, 0.5279], ["N", 0.5, 0.0, 0.5279], ["N", 0.6667, 0.3333, 0.5279], ["N", 0.8333, 0.6667, 0.5279], ["N", 0.8333, 0.1667, 0.5279], ["Ga", 0.0, 0.5, 0.4862], ["Ga", 0.1667, 0.8333, 0.4862], ["Ga", 0.0, 0.0, 0.4862], ["Ga", 0.1667, 0.3333, 0.4862], ["Ga", 0.3333, 0.6667, 0.4862], ["Ga", 0.3333, 0.1667, 0.4862], ["Ga", 0.5, 0.5, 0.4862], ["Ga", 0.6667, 0.8333, 0.4862], ["Ga", 0.5, 0.0, 0.4862], ["Ga", 0.6667, 0.3333, 0.4862], ["Ga", 0.8333, 0.6667, 0.4862], ["Ga", 0.8333, 0.1667, 0.4862], ["N", 0.1667, 0.6667, 0.4726], ["N", 0.3333, 1.0, 0.4726], ["N", 0.1667, 0.1667, 0.4726], ["N", 0.3333, 0.5, 0.4726], ["N", 0.5, 0.8333, 0.4726], ["N", 0.5, 0.3333, 0.4726], ["N", 0.6667, 0.6667, 0.4726], ["N", 0.8333, 1.0, 0.4726], ["N", 0.6667, 0.1667, 0.4726], ["N", 0.8333, 0.5, 0.4726], ["N", 0.0, 0.8333, 0.4726], ["N", 1.0, 0.3333, 0.4726], ["Ga", 0.1667, 0.6667, 0.431], ["Ga", 0.3333, 1.0, 0.431], ["Ga", 0.1667, 0.1667, 0.431], ["Ga", 0.3333, 0.5, 0.431], ["Ga", 0.5, 0.8333, 0.431], ["Ga", 0.5, 0.3333, 0.431], ["Ga", 0.6667, 0.6667, 0.431], ["Ga", 0.8333, 1.0, 0.431], ["Ga", 0.6667, 0.1667, 0.431], ["Ga", 0.8333, 0.5, 0.431], ["Ga", 0.0, 0.8333, 0.431], ["Ga", 1.0, 0.3333, 0.431], ["N", 0.0, 0.5, 0.4174], ["N", 0.1667, 0.8333, 0.4174], ["N", 0.0, 0.0, 0.4174], ["N", 0.1667, 0.3333, 0.4174], ["N", 0.3333, 0.6667, 0.4174], ["N", 0.3333, 0.1667, 0.4174], ["N", 0.5, 0.5, 0.4174], ["N", 0.6667, 0.8333, 0.4174], ["N", 0.5, 0.0, 0.4174], ["N", 0.6667, 0.3333, 0.4174], ["N", 0.8333, 0.6667, 0.4174], ["N", 0.8333, 0.1667, 0.4174], ["Ga", 0.0, 0.5, 0.3758], ["Ga", 0.1667, 0.8333, 0.3758], ["Ga", 0.0, 0.0, 0.3758], ["Ga", 0.1667, 0.3333, 0.3758], ["Ga", 0.3333, 0.6667, 0.3758], ["Ga", 0.3333, 0.1667, 0.3758], ["Ga", 0.5, 0.5, 0.3758], ["Ga", 0.6667, 0.8333, 0.3758], ["Ga", 0.5, 0.0, 0.3758], ["Ga", 0.6667, 0.3333, 0.3758], ["Ga", 0.8333, 0.6667, 0.3758], ["Ga", 0.8333, 0.1667, 0.3758], ["N", 0.1667, 0.6667, 0.3622], ["N", 0.3333, 1.0, 0.3622], ["N", 0.1667, 0.1667, 0.3622], ["N", 0.3333, 0.5, 0.3622], ["N", 0.5, 0.8333, 0.3622], ["N", 0.5, 0.3333, 0.3622], ["N", 0.6667, 0.6667, 0.3622], ["N", 0.8333, 1.0, 0.3622], ["N", 0.6667, 0.1667, 0.3622], ["N", 0.8333, 0.5, 0.3622], ["N", 0.0, 0.8333, 0.3622], ["N", 1.0, 0.3333, 0.3622], ["H", 0.3333, 1.0, 0.3405], ["H", 0.1667, 0.1667, 0.3405], ["H", 0.3333, 0.5, 0.3405], ["H", 0.5, 0.8333, 0.3405], ["H", 0.6667, 0.6667, 0.3405], ["H", 0.6667, 0.1667, 0.3405], ["H", 0.8333, 0.5, 0.3405], ["H", 0.0, 0.8333, 0.3405], ["H", 1.0, 0.3333, 0.3405], ["Ga", 0.0008, 0.5076, 0.9997], ["Ga", 0.1691, 0.8372, 0.9962], ["Ga", 0.0039, 0.002, 0.0041], ["Ga", 0.1658, 0.3367, 0.0006], ["Ga", 0.3397, 0.6672, 0.9971], ["Ga", 0.3342, 0.1689, 0.9981], ["Ga", 0.4975, 0.4987, 0.9977], ["Ga", 0.6641, 0.8344, 0.0026], ["Ga", 0.5121, 0.0039, 0.9989], ["Ga", 0.6686, 0.3366, 0.001], ["Ga", 0.8336, 0.6683, 0.0026], ["Ga", 0.8367, 0.1722, 0.0004], ["N", 0.1746, 0.6734, 0.0116], ["N", 0.34, 0.0019, 0.0108], ["N", 0.1687, 0.1707, 0.0141], ["N", 0.3343, 0.4999, 0.0132], ["N", 0.5005, 0.8347, 0.0141], ["N", 0.498, 0.3341, 0.0132], ["N", 0.6634, 0.6675, 0.0134], ["N", 0.8329, 0.0026, 0.0135], ["N", 0.672, 0.1708, 0.0141], ["N", 0.8338, 0.5038, 0.015], ["N", 0.0046, 0.834, 0.0146], ["N", 0.9983, 0.3383, 0.0136], ["Ga", 0.1687, 0.6685, 0.0538], ["Ga", 0.334, 0.9999, 0.0536], ["Ga", 0.1686, 0.1686, 0.0554], ["Ga", 0.3341, 0.5006, 0.0545], ["Ga", 0.4987, 0.8331, 0.0553], ["Ga", 0.4991, 0.3335, 0.0546], ["Ga", 0.6652, 0.6656, 0.0554], ["Ga", 0.8328, 0.0007, 0.0558], ["Ga", 0.6671, 0.1672, 0.0553], ["Ga", 0.8335, 0.4999, 0.0557], ["Ga", 0.0016, 0.8325, 0.0557], ["Ga", 0.9997, 0.3345, 0.0552], ["N", 0.0, 0.5, 0.0688], ["N", 0.1667, 0.8333, 0.0688], ["N", 0.0, 0.0, 0.0688], ["N", 0.1667, 0.3333, 0.0688], ["N", 0.3333, 0.6667, 0.0688], ["N", 0.3333, 0.1667, 0.0688], ["N", 0.5, 0.5, 0.0688], ["N", 0.6667, 0.8333, 0.0688], ["N", 0.5, 0.0, 0.0688], ["N", 0.6667, 0.3333, 0.0688], ["N", 0.8333, 0.6667, 0.0688], ["N", 0.8333, 0.1667, 0.0688], ["Ga", 0.0, 0.5, 0.1105], ["Ga", 0.1667, 0.8333, 0.1105], ["Ga", 0.0, 0.0, 0.1105], ["Ga", 0.1667, 0.3333, 0.1105], ["Ga", 0.3333, 0.6667, 0.1105], ["Ga", 0.3333, 0.1667, 0.1105], ["Ga", 0.5, 0.5, 0.1105], ["Ga", 0.6667, 0.8333, 0.1105], ["Ga", 0.5, 0.0, 0.1105], ["Ga", 0.6667, 0.3333, 0.1105], ["Ga", 0.8333, 0.6667, 0.1105], ["Ga", 0.8333, 0.1667, 0.1105], ["N", 0.1667, 0.6667, 0.1241], ["N", 0.3333, 1.0, 0.1241], ["N", 0.1667, 0.1667, 0.1241], ["N", 0.3333, 0.5, 0.1241], ["N", 0.5, 0.8333, 0.1241], ["N", 0.5, 0.3333, 0.1241], ["N", 0.6667, 0.6667, 0.1241], ["N", 0.8333, 1.0, 0.1241], ["N", 0.6667, 0.1667, 0.1241], ["N", 0.8333, 0.5, 0.1241], ["N", 0.0, 0.8333, 0.1241], ["N", 1.0, 0.3333, 0.1241], ["Ga", 0.1667, 0.6667, 0.1657], ["Ga", 0.3333, 1.0, 0.1657], ["Ga", 0.1667, 0.1667, 0.1657], ["Ga", 0.3333, 0.5, 0.1657], ["Ga", 0.5, 0.8333, 0.1657], ["Ga", 0.5, 0.3333, 0.1657], ["Ga", 0.6667, 0.6667, 0.1657], ["Ga", 0.8333, 1.0, 0.1657], ["Ga", 0.6667, 0.1667, 0.1657], ["Ga", 0.8333, 0.5, 0.1657], ["Ga", 0.0, 0.8333, 0.1657], ["Ga", 1.0, 0.3333, 0.1657], ["N", 0.0, 0.5, 0.1793], ["N", 0.1667, 0.8333, 0.1793], ["N", 0.0, 0.0, 0.1793], ["N", 0.1667, 0.3333, 0.1793], ["N", 0.3333, 0.6667, 0.1793], ["N", 0.3333, 0.1667, 0.1793], ["N", 0.5, 0.5, 0.1793], ["N", 0.6667, 0.8333, 0.1793], ["N", 0.5, 0.0, 0.1793], ["N", 0.6667, 0.3333, 0.1793], ["N", 0.8333, 0.6667, 0.1793], ["N", 0.8333, 0.1667, 0.1793], ["Ga", 0.0, 0.5, 0.2209], ["Ga", 0.1667, 0.8333, 0.2209], ["Ga", 0.0, 0.0, 0.2209], ["Ga", 0.1667, 0.3333, 0.2209], ["Ga", 0.3333, 0.6667, 0.2209], ["Ga", 0.3333, 0.1667, 0.2209], ["Ga", 0.5, 0.5, 0.2209], ["Ga", 0.6667, 0.8333, 0.2209], ["Ga", 0.5, 0.0, 0.2209], ["Ga", 0.6667, 0.3333, 0.2209], ["Ga", 0.8333, 0.6667, 0.2209], ["Ga", 0.8333, 0.1667, 0.2209], ["N", 0.1667, 0.6667, 0.2346], ["N", 0.3333, 1.0, 0.2346], ["N", 0.1667, 0.1667, 0.2346], ["N", 0.3333, 0.5, 0.2346], ["N", 0.5, 0.8333, 0.2346], ["N", 0.5, 0.3333, 0.2346], ["N", 0.6667, 0.6667, 0.2346], ["N", 0.8333, 1.0, 0.2346], ["N", 0.6667, 0.1667, 0.2346], ["N", 0.8333, 0.5, 0.2346], ["N", 0.0, 0.8333, 0.2346], ["N", 1.0, 0.3333, 0.2346], ["H", 0.3333, 1.0, 0.2562], ["H", 0.1667, 0.1667, 0.2562], ["H", 0.3333, 0.5, 0.2562], ["H", 0.5, 0.8333, 0.2562], ["H", 0.6667, 0.6667, 0.2562], ["H", 0.6667, 0.1667, 0.2562], ["H", 0.8333, 0.5, 0.2562], ["H", 0.0, 0.8333, 0.2562], ["H", 1.0, 0.3333, 0.2562], ["O", 0.5019, 0.0495, 0.7565], ["O", 0.6561, 0.3638, 0.756], ["Hf", 0.0782, 0.2105, 0.8702], ["Hf", 0.1103, 0.7929, 0.7707], ["O", 0.3994, 0.6744, 0.9611], ["O", 0.8777, 0.8114, 0.7082], ["O", 0.5058, 0.276, 0.9088], ["O", 0.2899, 0.2651, 0.8821], ["O", 0.3489, 0.5823, 0.6926], ["Hf", 0.9971, 0.6682, 0.9338], ["O", 0.1449, 0.2224, 0.833], ["O", 0.074, 0.7099, 0.8101], ["O", 0.1424, 0.165, 0.7756], ["O", 0.7003, 0.6364, 0.7611], ["O", 0.977, 0.7505, 0.8705], ["Si", 0.0615, 0.9203, 0.8674], ["O", 0.9457, 0.8414, 0.9215], ["O", 0.8283, 0.1372, 0.6339], ["Si", 0.5681, 0.9227, 0.8903], ["O", 0.0129, 0.3555, 0.9141], ["Si", 0.7161, 0.019, 0.9439], ["O", 0.619, 0.349, 0.6551], ["Si", 0.5811, 0.3532, 0.8229], ["O", 0.732, 0.8757, 0.952], ["O", 0.6003, 0.569, 0.905], ["O", 0.9913, 0.5231, 0.6353], ["Si", 0.0693, 0.66, 0.6551], ["O", 0.1166, 0.6368, 0.9073], ["O", 0.4481, 0.9634, 0.8979], ["O", 0.0768, 0.7505, 0.7281], ["O", 0.5931, 0.929, 0.8564], ["O", 0.1009, 0.4897, 0.864], ["O", 0.867, 0.1597, 0.9556], ["Si", 0.6298, 0.5036, 0.6546], ["O", 0.9888, 0.4288, 0.8084], ["Si", 0.7612, 0.5267, 0.7562], ["O", 0.3402, 0.6456, 0.6361], ["Si", 0.2762, 0.2509, 0.718], ["Si", 0.13, 0.5029, 0.8982], ["O", 0.7259, 0.1485, 0.7202], ["Hf", 0.6658, 0.6974, 0.8092], ["O", 0.6617, 0.5055, 0.8087], ["Si", 0.5054, 0.18, 0.656], ["O", 0.0015, 0.3189, 0.7124], ["O", 0.1328, 0.1031, 0.7219], ["O", 0.1374, 0.3467, 0.9629], ["Hf", 0.6218, 0.961, 0.6974], ["O", 0.3602, 0.1857, 0.6406], ["Hf", 0.7481, 0.5867, 0.8742], ["O", 0.5279, 0.09, 0.6326], ["O", 0.4248, 0.2647, 0.8115], ["O", 0.9907, 0.5459, 0.9628], ["Hf", 0.0785, 0.6594, 0.8483], ["O", 0.5262, 0.7754, 0.9039], ["O", 0.6211, 0.5665, 0.6846], ["Hf", 0.623, 0.4315, 0.934], ["Hf", 0.1528, 0.0317, 0.934], ["Hf", 0.5599, 0.2018, 0.7307], ["O", 0.4047, 0.2363, 0.7292], ["Si", 0.3968, 0.9435, 0.7804], ["O", 0.1953, 0.9626, 0.8938], ["Si", 0.9462, 0.7096, 0.7083], ["O", 0.1188, 0.5256, 0.7565], ["O", 0.9006, 0.2088, 0.8609], ["O", 0.7379, 0.7135, 0.8474], ["O", 0.2774, 0.9878, 0.7879], ["O", 0.6699, 0.3395, 0.9633], ["Hf", 0.4514, 0.6075, 0.9267], ["Si", 0.0279, 0.2597, 0.9387], ["Si", 0.323, 0.3122, 0.651], ["O", 0.8069, 0.5671, 0.7223], ["O", 0.2634, 0.8251, 0.8584], ["Si", 0.5707, 0.8704, 0.8233], ["O", 0.9879, 0.0066, 0.8758], ["O", 0.8756, 0.2967, 0.7616], ["O", 0.5634, 0.3905, 0.8581], ["O", 0.6857, 0.8549, 0.6337], ["O", 0.4716, 0.4561, 0.6387], ["Si", 0.8234, 0.9956, 0.6457], ["O", 0.7162, 0.9019, 0.8078], ["O", 0.1342, 0.9667, 0.8373], ["O", 0.1551, 0.8017, 0.6366], ["O", 0.1759, 0.6445, 0.6774], ["O", 0.6102, 0.8178, 0.7226], ["O", 0.9097, 0.0837, 0.7447], ["O", 0.2932, 0.797, 0.7655], ["O", 0.908, 0.5566, 0.7711], ["Si", 0.3344, 0.9653, 0.8767], ["O", 0.862, 0.4995, 0.8567], ["Si", 0.8831, 0.2091, 0.7343], ["O", 0.2743, 0.5091, 0.9063], ["Hf", 0.8582, 0.3317, 0.8396], ["O", 0.7477, 0.6003, 0.6329], ["O", 0.4948, 0.697, 0.8212], ["Si", 0.9772, 0.4504, 0.7748], ["O", 0.1429, 0.8518, 0.9567], ["O", 0.9905, 0.981, 0.9651], ["O", 0.4846, 0.9337, 0.8071], ["O", 0.5139, 0.1301, 0.6879], ["O", 0.2674, 0.3789, 0.7327], ["Hf", 0.2243, 0.13, 0.8093], ["Si", 0.3385, 0.6837, 0.6691], ["O", 0.5095, 0.4963, 0.9583], ["Si", 0.4328, 0.2647, 0.8783], ["O", 0.2956, 0.1501, 0.96], ["Hf", 0.6846, 0.6928, 0.7183], ["O", 0.9574, 0.6675, 0.6762], ["O", 0.1981, 0.3099, 0.6346], ["O", 0.0069, 0.9045, 0.7642], ["O", 0.8131, 0.5399, 0.9141], ["O", 0.5968, 0.0063, 0.9643], ["O", 0.7042, 0.0327, 0.9102], ["O", 0.0703, 0.1582, 0.9221], ["O", 0.6696, 0.2723, 0.8243], ["O", 0.4077, 0.1202, 0.8626], ["Hf", 0.1834, 0.4858, 0.7198], ["O", 0.7903, 0.9916, 0.6794], ["Si", 0.8628, 0.8432, 0.9492], ["Si", 0.0418, 0.0569, 0.7517], ["O", 0.309, 0.2937, 0.6842], ["O", 0.4514, 0.8452, 0.6755], ["O", 0.964, 0.9931, 0.6361], ["O", 0.8228, 0.6935, 0.9635]]}, "definitions": "The barrier for holes is the channel's valence edge less the insulator's, and that for electrons is the insulator's conduction edge less the channel's. By our own rule, the glass's valence edge passes over one filled level for every 20 anions, which in oxides usually puts it 0.2 to 0.7 eV under the highest, and with nitrogen can put it further. Its conduction edge passes over up to as many empty levels that are spread over fewer than ten atoms.", "run_times": ["r²SCAN and HSE06 on the channel's crystal (4 atoms): 11 s on 16 vCPUs (Intel Xeon).", "melt, quench and vibrations of the glass with PET-MAD, 6 runs (105 atoms): 2,410 to 2,754 s each on 4 vCPUs (AMD EPYC).", "r²SCAN relaxation of the glass in the DFT code, 6 runs (105 atoms): 123 to 707 s each on 16 vCPUs (AMD EPYC, Intel Xeon).", "levels of the glass in the DFT code, once with HSE06 and twice with dielectric-dependent PBE0, 6 runs (105 atoms): 325 to 522 s each on 16 vCPUs (AMD EPYC).", "melt and quench of the insulator on the channel with PET-MAD, 10 runs (291 atoms): 1,073 to 6,388 s each on 16 vCPUs (AMD EPYC, Intel Xeon).", "r²SCAN relaxation of the stack in the DFT code, 10 runs (381 atoms): 471 to 1,426 s each on 16 vCPUs (AMD EPYC, Intel Xeon)."]}